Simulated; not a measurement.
{"film": "amorphous In–Ga–Mg oxide (In:Ga:Mg = 1:1:1)", "defect": "an oxygen vacancy", "series": "Oxygen vacancies in amorphous In–Ga–Mg oxide (In:Ga:Mg = 1:1:1), from site to site", "method": "Plane-wave PAW DFT in our DFT code, at the one k-point (¼, ¼, ¼) and at the film's own fixed lattice. r²SCAN found the structures, with the middle of a smooth cutoff at 330 eV in the searches and then at 540 eV. HSE06, DD-PBE0 and HISS are single points at those structures, at 510 eV. DD-PBE0 has 1/ε∞ = 0.3 of exact exchange, by the film's calculated ε∞, and HISS is a double range-separated hybrid. An even number of electrons was relaxed without spin, and then tested for a lower magnetic state in r²SCAN, but in the hybrids only at saddles with a narrow gap. \"HSE06, relaxed\" is no single point, but has each structure converged again in HSE06. At each charge DFT relaxed starting structures about the site, and for a full shell that stayed there a learned potential proposed more. The lowest form at the site was taken, which needn't be the lowest in the cell. Where hops were searched, it then settled, step by step, into any lower minimum that it reaches with its electrons kept, either over less than 0.2 eV or, if that minimum is no hop away, by a way no higher than its lowest hop. Values are for the settled form unless they say otherwise. A vacancy lies at that O site of the perfect film which is left over when all O are matched to those by the least movement, so it can move while trapped electrons stay on some of the same metals. An ionised one often settles at another site, and its main level then includes that move. Annealing, which wasn't done, would let an ionised one find lower sites and the glass close up further about it, and so raise its levels. Where no other start held two electrons, some moved metals or an O by 1 to 3 Å to make room for them, and how fast such a form arises is unknown. A formation energy has the Fermi level at the conduction edge, counts O from ½O₂ and H from ½H₂ at rest, and has Kumagai and Oba's correction for a charge's images. A level (q/q′) is the Fermi level at which those charges tie. Levels are counted from the same method's conduction edge in the perfect cell, with its atoms at rest, so a negative one is in the gap and a positive one in the band. That edge is at Γ, from a 2×2×2 mesh. Electrons that spread over more than a quarter of the atoms are the band's, and give no value. Atoms' shares and charges, lengths and harmonic wavenumbers are r²SCAN's. A free energy adds the ideal gas and three modes for each atom that comes or goes, and no other change in the film's vibrations or edges. To see whether the glass itself had relaxed, each full shell's form was undone, with any missing O put back in the best of up to 25 holes. A form one hop away wasn't, and may include such a gain. It's the end of one of the lowest few hops, and others may end lower. A metal counts as bonded to O and to H within 2.65 and 2.45 Å for In, 2.35 and 2.2 Å for Ga and 2.65 and 2.45 Å for Mg. A bond to O is broken or made if it passes that by 0.15 Å on both sides. Coordinates are in Å from the O, the vacant site, the H or the middle of two H.", "film's_making": "The film is modelled by 6 cubic and periodic cells of 154 atoms, with no surface and no hydrogen of their own. They're fully oxidised (In at +3, Ga at +3, Mg at +2), so no cation dopes them, and they have no carriers. A learned potential cooled each from a melt, at 30 K/ps from 1,900 to 700 K, at no pressure. Its cations began mixed at random, and cells so small can't show whether they would separate. r²SCAN relaxed the cells to zero pressure, though a cube keeps a shear stress, mostly of 1 to 2 GPa, and aged them: it put a vacancy (neutral, and +2) or a proton at each O, or a hydride beside each metal atom, relaxed, undid that and relaxed again, and kept forms that were over 0.04 eV lower with no O–O or metal–metal bond. A wider search can still find lower ones. A sputtered or ALD film isn't made so, and its structure may differ.", "known_errors": "A random sample of defects was repeated, across some tens of amorphous oxides of In or Sn with various other cations. At the same structures, 34 r²SCAN levels differed in VASP by 0.03 eV, and 70 formation energies by 0.05 (root mean squares; 2 and 4% of the gap). From each method's conduction edge, 136 levels lay on average 0.53 eV higher in r²SCAN than in the RPA with G₀W₀'s edge, and 0.38 higher in HSE06 (20 and 14% of G₀W₀'s gap). DD-PBE0's and HISS's differed from the RPA's by 2 and 4% of it (root mean squares), though their gaps are 19 and 23% wider. None of those was a one-electron level, or that of a hydroxyl's own search. The following tests are of the same methods in amorphous In–Ga–Zn oxides, and not in this film. At 34 sites r²SCAN's search was repeated with twice the effort and another seed. Of their 60 forms, 49 kept their energy within 0.05 eV. Seven came out lower, by up to 0.4 eV (about 30% of r²SCAN's gap), and four higher, by up to 0.75. Forms in five compositions were relaxed again in cells eight times as large, in r²SCAN at the lower cutoff and with no new search. Some bare vacancies then gave their electrons to the band, and fell by 0.4 to 1.5 eV (30% of r²SCAN's gap or more), so the small cell can hold forms that a film wouldn't. They were all three neutral ones whose filled level lay within 0.3 eV of the conduction edge, three of 13 from there to 0.7, and seven of nine at +1 within 0.6, but none of 13 deeper forms. With electrons kept at the defect, 39 levels moved by 0.05 eV (root mean square; 4% of that gap), and 81 formation energies by 0.06, but 20 others, in which more than five atoms move over 0.5 Å, by 0.18 (15%). Where the ionised vacancy barely stays at its site, how far it settles depends on the search. ", "lab_check": "Nothing that this method gives for defects in this film has been checked against measurements. Against six measured amorphous oxides with Sn or Mg, HSE06's gaps were on average 31% too narrow, and HISS's and DD-PBE0's 12 and 15% off (root mean squares). What follows is of the same method in oxides of In, Ga and Zn alone. We found no measured thermodynamic level or formation energy of this defect in an amorphous film, so those and their trends with composition are unchecked. In crystalline ZnO, each method makes the vacancy deep, with no stable +1 charge, as is observed. Its filled level's depth there was 32% (1.0 eV) less than its absorption peak's energy in HSE06, which misses our bar of 0.8 eV, and 9 to 11% less in DD-PBE0 and HISS. With no bar set, 53 neutral vacancies' filled levels in amorphous InGaZnO₄ were compared with the mean optical depths of states in two sorts of transistor, which were put down to vacancies only by comparison with DFT. On average HSE06's were 17 and 31% too shallow, DD-PBE0's 36 and 13% too deep, and HISS's within 15%. HSE06's gap of amorphous InGaZnO₄ is 21% under measured ones, and DD-PBE0's and HISS's are 8 to 9% over.", "cell": {"atoms": "In22 Ga22 Mg22 O88", "side_Å": 12.51, "film's_density_g/cm³": 5.2}, "site": "cell 5, site 130 (In2GaMg), an O that was chosen at random, apart from its cell's others", "that_O_in_the_perfect_film": {"its_metals_(and_how_many_O_each_has)": "Mg at 2.03 Å (6 O), In at 2.07 Å (5 O), Ga at 2.09 Å (5 O), In at 2.19 Å (6 O)", "Bader_charge_e": -1.39, "electron's_potential_energy_over_the_mean_at_O_eV": 0.24, "atoms_within_3.5_Å_xyz": "O 0.00 0.00 0.00; Mg -0.48 1.96 -0.15; In 0.65 0.21 1.95; Ga 0.32 0.30 -2.05; In 0.23 -2.18 -0.14; O -1.47 0.89 -1.78; O 1.15 -1.38 -1.90; O -0.25 -1.86 1.98; O 0.99 2.03 -1.66; O 0.56 2.31 1.53; In -2.86 -0.03 -0.39; O -2.19 -2.05 -0.25; O -2.62 1.61 0.90; O 3.43 -0.04 -0.46; O 2.43 -0.72 2.37"}, "cell's_gap_eV": {"r²SCAN": 1.87, "HSE06": 2.89, "DD-PBE0": 4.07, "HISS": 3.83, "HSE06, relaxed": 2.95}, "calculated_static_permittivity_in_the_correction": 12.0, "charges": [{"charge": "+2", "starting_structures": "27", "film's_change": {"furthest_move": "In by 1.29 Å", "move_over_0.5_Å": "1 In, 2 O and 1 Ga", "bonds_broken": "1 In–O and 1 Ga–O", "bonds_made": "1 In–O, 1 Ga–O and 1 Mg–O"}, "atoms_within_3.5_Å_xyz": "Mg -0.58 1.96 -0.03; O -1.37 0.74 -1.52; Ga 0.35 0.35 -2.14; O 1.09 -1.26 -1.66; In 0.25 -2.35 -0.09; O 1.00 1.96 -1.45; O -0.31 -1.88 1.82; O 0.60 2.28 1.53; O -2.24 -1.98 -0.28; O 2.35 -0.87 1.73; In -3.05 -0.02 -0.33; In 1.65 0.83 2.54; O -2.59 1.62 0.93", "formation_energy_eV": {"r²SCAN": 3.54, "HSE06": 3.79, "DD-PBE0": 4.87, "HISS": 4.84, "HSE06, relaxed": 3.86}, "of_which_the_images'_correction_in_r²SCAN_eV": 0.38, "a_lower_form_one_hop_away": {"hop": "the vacancy moves", "barrier_in_r²SCAN_eV": 0.72, "formation_energy_eV": {"r²SCAN": 3.1, "HSE06": 3.41, "DD-PBE0": 4.5, "HISS": 4.52, "HSE06, relaxed": 3.48}}}, {"charge": "+1", "starting_structures": "3, of which 1 gave electrons to the conduction band", "trapped_electrons": {"of_the_highest_filled_level": "In with 4 O has 26% (and gains 0.49 e), Mg with 5 O has 5% (and gains 0.02 e)", "closest_of_those_metals": "In–Mg at 2.96 Å, against 2.96 in the perfect film"}, "film's_change": {"furthest_move": "O by 0.25 Å"}, "trapped_electrons'_Kohn–Sham_level_eV": {"r²SCAN": -0.76, "HSE06": -1.24, "DD-PBE0": -2.25, "HISS": -1.7, "HSE06, relaxed": -1.3}, "formation_energy_eV": {"r²SCAN": 3.85, "HSE06": 3.84, "DD-PBE0": 4.43, "HISS": 4.56, "HSE06, relaxed": 3.88}, "of_which_the_images'_correction_in_r²SCAN_eV": 0.14}, {"charge": "0", "starting_structures": "37", "trapped_electrons": {"of_the_highest_filled_level": "In with 4 O has 26% (and gains 0.90 e), In with 5 O has 6% (and gains 0.19 e)", "closest_of_those_metals": "In–In at 2.97 Å, against 3.20 in the perfect film"}, "film's_change": {"furthest_move": "In by 0.33 Å"}, "atoms_within_3.5_Å_xyz": "In 0.55 0.14 1.63; Mg -0.53 2.04 -0.16; Ga 0.35 0.36 -2.19; In 0.22 -2.24 -0.11; O -1.39 0.79 -1.63; O 1.06 -1.30 -1.82; O 0.99 2.00 -1.59; O 0.55 2.37 1.46; O -0.35 -2.06 1.94; In -2.96 -0.04 -0.30; O -2.24 -2.02 -0.26; O -2.64 1.64 0.91; O 3.42 -0.04 -0.43; O 2.35 -0.69 2.43", "trapped_electrons'_Kohn–Sham_level_eV": {"r²SCAN": -0.6, "HSE06": -1.09, "DD-PBE0": -2.07, "HISS": -1.49, "HSE06, relaxed": -1.18}, "formation_energy_eV": {"r²SCAN": 3.56, "HSE06": 3.34, "DD-PBE0": 3.45, "HISS": 3.8, "HSE06, relaxed": 3.33}}], "level_(+2/0)_from_the_conduction_edge_eV": {"r²SCAN": 0.01, "HSE06": -0.23, "DD-PBE0": -0.71, "HISS": -0.52, "HSE06, relaxed": -0.26}, "that_level_with_the_lower_forms_one_hop_away_eV": {"r²SCAN": 0.23, "HSE06": -0.03, "DD-PBE0": -0.53, "HISS": -0.36, "HSE06, relaxed": -0.07}, "stable_charge_at_the_conduction_edge,_before_any_hop": {"r²SCAN": "+2", "HSE06": "0", "DD-PBE0": "0", "HISS": "0", "HSE06, relaxed": "0"}, "those_methods_agree_on_it": false, "levels_with_every_charge_at_the_chosen_site_eV": {"(+2/+1)": {"r²SCAN": 0.3, "HSE06": 0.05, "DD-PBE0": -0.45, "HISS": -0.27, "HSE06, relaxed": 0.02}, "(+1/0)": {"r²SCAN": -0.28, "HSE06": -0.51, "DD-PBE0": -0.97, "HISS": -0.77, "HSE06, relaxed": -0.54}}, "correlation_energy_U_there,_the_second_electron's_level_less_the_first's_eV": {"r²SCAN": -0.58, "HSE06": -0.55, "DD-PBE0": -0.53, "HISS": -0.5, "HSE06, relaxed": -0.56}, "notes": ["At charge +2, the film doesn't go back once the defect is undone, but in r²SCAN stays 0.09 eV over where it began."], "note_on_the_runs": "A run of rough relaxations has up to four, with the time of all and the steps of the longest.", "run_times": ["rough r²SCAN relaxations of a search, in our DFT code, 29 runs (153 to 154 atoms): 104 to 1,804 s each on 4 vCPUs (AMD EPYC, Intel Xeon).", "relaxations with a learned potential, and not DFT, 2 runs (153 atoms): 4 to 7 s each on one shared H100.", "r²SCAN relaxation and single point, in our DFT code, 5 runs (153 to 154 atoms): 182 to 519 s each on 8 vCPUs (AMD EPYC, Intel Xeon).", "single points in HSE06, DD-PBE0, HISS, with the search for lower states, in our DFT code, 4 runs (153 to 154 atoms): 41 to 131 s each on one H100.", "HSE06 relaxation and single point, in our DFT code, 4 runs (153 to 154 atoms): 23 to 92 s each on one H100.", "the molecule O₂ in each method, in our DFT code (2 atoms): 476 s on 8 vCPUs (Intel Xeon).", "r²SCAN force constants by finite differences, in our DFT code (154 atoms): 201 s on 8 vCPUs (AMD EPYC).", "single points in r²SCAN, HSE06, DD-PBE0, HISS, with the search for lower states, in our DFT code (154 atoms): 167 s on one H100.", "single points in HSE06, with the search for lower states, in our DFT code (154 atoms): 32 s on one H100."]}